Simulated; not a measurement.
{"formula": "W3Cr2", "space_group": "P4/mmm", "property": "magnetic ordering temperature, exchange couplings and magnons", "method": {"name": "r²SCAN linear response, with a classical Monte Carlo", "program": "The DFT code and UppASD 6.0.2"}, "notes": ["The spins are turned slightly, with all the electrons free to relax, and the energy is mapped on E = −Σ J e·e over pairs of unit vectors, so a positive J favours parallel spins.", "The Curie–Weiss temperature is much rougher than an ordering temperature, and can have the wrong sign where couplings compete.", "A coupling's neighbours are the number of such pairs that an atom of its first site has, on average.", "An element's sites are numbered as they come in the structure.", "The values leave out spin–orbit coupling.", "The remaining notes are on the crystal's structure and ground state.", "r²SCAN puts the magnetic metals Cr, Fe and Co too low in energy beside many of their compounds, so one that has been made can seem unstable, most of all where that element is among its competing phases."], "caution": "Some of these results are doubtful; see the notes after them.", "values": {"curie_temperature_K": 99, "mean_field_temperature_K": 106, "curie_weiss_temperature_K": 106, "model_keeps_the_order": true, "magnon_bandwidth_meV": 251, "mean_spins_by_hirshfeld_partitioning_μB": {"Cr1": 0.32, "Cr2": 0.31}, "chief_couplings": [{"pair": "Cr1–Cr1", "distance_Å": 2.99, "neighbours": 1, "J_meV": 2.3}, {"pair": "Cr1–Cr1", "distance_Å": 3.05, "neighbours": 4, "J_meV": 1.95}, {"pair": "Cr1–Cr1", "distance_Å": 5.25, "neighbours": 4, "J_meV": 0.99}, {"pair": "Cr1–Cr2", "distance_Å": 2.99, "neighbours": 1, "J_meV": 2.0}, {"pair": "Cr1–Cr2", "distance_Å": 5.25, "neighbours": 4, "J_meV": 0.94}, {"pair": "Cr2–Cr2", "distance_Å": 3.05, "neighbours": 4, "J_meV": 1.82}, {"pair": "Cr2–Cr2", "distance_Å": 7.6, "neighbours": 4, "J_meV": 0.37}]}, "structure": {"cell": {"a": 3.047, "c": 15.237}, "sites": [["W", "1a", 0, 0, 0], ["W", "1d", 0.5, 0.5, 0.5], ["W", "2g", 0, 0, 0.1961], ["W", "2g", 0, 0, 0.3927], ["Cr", "2h", 0.5, 0.5, 0.0982], ["Cr", "2h", 0.5, 0.5, 0.2947]], "relaxed_in": "r²SCAN", "starting_structure": "a calculated one from the Alexandria database"}, "ground_state": {"method": "r²SCAN", "program": "dft", "energy_above_hull_meV_per_atom": 143, "magnetic_order": "ferromagnetic", "kind_of_order_is_decided_in_this_method": false}, "notes_on_the_results": {"notes": ["No d or f shell in it has a moment of over 0.25 μB, so the model takes the atoms with the largest moments for its spins. Such moments needn't act as rigid spins, so its temperatures may be far off.", "In this calculation it is a metal. The moments on W1 (0.18 μB) and W3 (0.18 μB) count as induced, and not as spins. Induced moments are by Hirshfeld's partitioning. The spins of Cr1 and Cr2 are given the atoms' own moments, by Hirshfeld's partitioning, since the DFT code's figure for the moment that turns with each is much smaller, or of the other sign. The magnons depend on that choice, and are rough.", "All of one atom's couplings add up to: Cr1 +29.5, Cr2 +25.1 meV. The model fades them out between 12 and 24 Å, and each sum is of the faded ones, though the chief couplings are given whole. Couplings that aren't listed change these sums markedly.", "In the model this order is stable against every small turn, so no spiral, canting or other order lies lower.", "Moments this small change their size as they turn, which the model leaves out, so the temperatures may be wrong by a factor of two or more.", "The magnons are from linear spin-wave theory without anisotropy, and the stiffness D of ħω = Dq² is 3180 meV Å². That is an exchange stiffness A of 5.5 pJ/m. The stiffness is for the crystal's own net moment, which is 0.49 times the sum of the model's spins. With the two so far apart, neither stiffness is given as a value. The higher magnons would be broadened by the electrons' spin flips. The model holds these small moments at a fixed size, so its magnons may be far off.", "The response is on a k-mesh of 648 points, with a smearing of 0.1 eV.", "A metal's distant couplings converge slowly. In our test on 142 metals of up to 16 atoms, by the force theorem, a k-mesh 1.5 times as fine, with the couplings faded out by 36 Å, changed the mean-field temperature by a median 1%. It changed those stiffnesses and magnon speeds that we would give as values by a median 3%, and one in ten by over 14%, and it reversed the order's stability against small turns in 9 of the metals.", "The remaining notes are on the crystal's structure and ground state.", "The magnetic order is undecided, since the lowest states are too close to rank with confidence. DFT often gives a metal weak moments that the real one lacks, so this one's may not be real."]}, "run_times": {"this_property": ["r²SCAN single point (10 atoms, 98 k-points, spin-polarised, light settings): 12 s on 4 vCPUs (AMD EPYC).", "r²SCAN single point with exchange couplings (10 atoms, 648 k-points, spin-polarised): 12 min on 8 vCPUs (Intel Xeon).", "UppASD, classical Heisenberg Monte Carlo temperature scan with the model's ground state and spin waves (4 spins and 3,338 couplings per cell, supercells of some thousands of spins): 11 min on 4 vCPUs (AMD EPYC).", "Together these used 2.3 vCPU-hours."]}}